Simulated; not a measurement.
{"formula": "W2Ru5Ir", "space_group": "Amm2", "property": "Mössbauer parameters", "of": {"nucleus": "99Ru"}, "method": {"name": "r²SCAN", "program": "dft", "known_error": "In our tests its isomer shifts missed 11 measured ones by 0.06 mm/s on average, of a range of 1.9."}, "notes": ["The parameters are for atoms at rest. Velocities are for the γ ray of 89.4 keV. The coupling is eQVzz, for the excited level's tabulated quadrupole moment Q of +231 mb (Stone, IAEA, INDC(NDS)-0833, 2021). A site's number counts its element's sites in the structure's order.", "The isomer shift is against Ru metal, from the density at the nucleus by a straight line that is fitted to the measured shifts of 11 sites. Four of those are complex ions, which we calculated in salts of our own choice. We haven't compared this nucleus's calculated couplings with measured ones.", "Spin–orbit coupling is left out, which can move the gradients at and beside W and Ir. In our tests it moved some heavy elements' by next to nothing, and Bi's in Bi₂Se₃ by over half."], "structure": {"cell": {"a": 4.344, "b": 5.477, "c": 9.481}, "sites": [["W", "2a", 0, 0, 0], ["W", "2b", 0.5, 0, 0.3314], ["Ru", "2a", 0, 0, 0.4983], ["Ru", "4d", 0, 0.2487, 0.2473], ["Ru", "4e", 0.5, 0.2481, 0.0828], ["Ir", "2b", 0.5, 0, 0.8313]], "relaxed_in": "r²SCAN", "starting_structure": "a calculated one from the Open Quantum Materials Database"}, "values": {"sites": {"Ru1": {"isomer_shift_mm_per_s": 0.02, "quadrupole_coupling_mm_per_s": -0.25, "Vzz_1e21_V_per_m2": -3.22, "asymmetry": 0.22, "Vzz_axis": "along a"}, "Ru2": {"isomer_shift_mm_per_s": 0.01, "quadrupole_coupling_mm_per_s": -0.27, "Vzz_1e21_V_per_m2": -3.53, "asymmetry": 0.13, "Vzz_axis": "along a"}, "Ru3": {"isomer_shift_mm_per_s": 0.01, "quadrupole_coupling_mm_per_s": -0.25, "Vzz_1e21_V_per_m2": -3.28, "asymmetry": 0.37, "Vzz_axis": "along a"}}, "mean_isomer_shift_mm_per_s": 0.01}, "ground_state": {"method": "r²SCAN", "program": "dft", "energy_above_hull_meV_per_atom": 0, "magnetic_order": "none"}, "notes_on_the_results": {"notes": ["By Löwdin's projections, Ru1's d orbitals hold 7.25 electrons, and dxy + dx²−y² − (dxz + dyz)/2 − dz² is 0.00, with z along the axis of Vzz; Ru2's d orbitals hold 7.24 electrons, and dxy + dx²−y² − (dxz + dyz)/2 − dz² is +0.02, with z along the axis of Vzz; Ru3's d orbitals hold 7.24 electrons, and dxy + dx²−y² − (dxz + dyz)/2 − dz² is −0.01, with z along the axis of Vzz. These counts move charge from anions to cations, so they compare only between sites with like neighbours, and to about 0.03 electron. A positive imbalance makes Vzz more positive, but uneven p orbitals, which aren't counted, often outweigh it."]}, "run_times": {"this_property": ["r²SCAN single point with electric field gradients, 2 runs (8 atoms): 24 s (1,728 k-points) and 38 s (3,744 k-points) on 16 vCPUs (AMD EPYC).", "r²SCAN single point (8 atoms, 864 k-points): 66 s on 4 vCPUs (AMD EPYC).", "Together these used 21 vCPU-minutes."]}}